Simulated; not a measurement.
{"formula": "Rb2Se3", "space_group": "Cmc2_1", "property": "piezoelectric response", "method": {"name": "r²SCAN+rVV10, from the Berry phases and stresses of strained cells, the Born charges and the vibrations at Γ, at 0 K, with the response to a field in r²SCAN", "program": "dft", "known_error": "In our tests of r²SCAN on three crystals like wurtzite, d₃₃ was 2 to 20% from the measured one, and a soft crystal's coefficients, or those whose electrons' and atoms' parts largely cancel, can be much further off."}, "notes": ["The coefficients are the independent ones of one domain, in Voigt's notation, with x along a and y in the plane of a and b. e is for a held strain, and d for a free crystal. Both change sign in the inverted crystal."], "caution": "The crystal's structure or ground state is in some doubt; see the notes after the results.", "values": {"largest_longitudinal_e_C_per_m2": 0.25, "largest_longitudinal_d_pC_per_N": 8.9, "largest_shear_d_pC_per_N": 13.9, "size_of_hydrostatic_d_pC_per_N": 7.9, "largest_longitudinal_g_mV_m_per_N": 109, "largest_thickness_coupling_k2_percent": 2.5, "largest_shear_thickness_coupling_k2_percent": 2.0, "largest_clamped_film_e31f_C_per_m2": 0.22, "largest_harvesting_figure_GPa": 0.77, "e_C_per_m2": {"e15": 0.15, "e24": -0.04, "e31": 0.27, "e32": 0.04, "e33": 0.13}, "d_pC_per_N": {"d15": 11.9, "d24": -4.6, "d31": 9.2, "d32": -4.8, "d33": 3.6}, "elastic_constants_GPa": {"C11": 33.5, "C12": 14.6, "C13": 9.7, "C22": 28.2, "C23": 11.0, "C33": 27.0, "C44": 8.8, "C55": 12.7, "C66": 11.8}}, "structure": {"cell": {"a": 7.766, "b": 10.853, "c": 7.838}, "sites": [["Rb", "4a", 0, 0.0802, 0], ["Rb", "4a", 0, 0.402, 0.2209], ["Se", "4a", 0, 0.2893, 0.6699], ["Se", "8b", 0.2411, 0.3377, 0.8473]], "relaxed_in": "r²SCAN+rVV10", "starting_structure": "a measured one from the Crystallography Open Database"}, "ground_state": {"method": "r²SCAN+rVV10", "program": "dft", "energy_above_hull_meV_per_atom": 0, "magnetic_order": "none"}, "notes_on_the_results": {"notes": ["The longitudinal e is largest in size along (x, y, z) = (0.75, 0.00, 0.66), at +0.25 C/m². Of that, −0.13 comes from the electrons with the atoms held, and +0.38 from the atoms' shifts, to which the vibration at 236 cm⁻¹ (100% Se, by kinetic energy) gives +0.26.", "A plate's most nearly longitudinal thickness vibration has a coupling k² of up to 2.5%, with the plate's normal along (x, y, z) = (0.68, 0.00, 0.73). Along it, the static permittivity with the cell held is 8.6, and the stiffness against stretching is 32 GPa. A shear thickness vibration's k² is up to 2.0%, with the normal along a. Its motion is along (x, y, z) = (0.00, 0.00, 1.00), with an e of 0.15 C/m² in size and a stiffness at zero field of 12.7 GPa. The static permittivity along that normal is 10.1.", "In a film that its substrate holds in the plane, the transverse coefficient e₃₁,f, which is the charge on its faces for a stretch in the plane, is up to 0.22 C/m² in size, with the film's normal along c. With that normal, e₃₁,f is +0.22 C/m² for a stretch along (x, y, z) = (1.00, 0.00, 0.00), against −0.02 for one across that. Of the +0.22, −0.05 comes from the electrons with the atoms held, and +0.27 from the atoms' shifts, to which the vibration at 246 cm⁻¹ (100% Se, by kinetic energy) gives +0.16. The harvesting figure e₃₁,f²/ε is up to 0.77 GPa, with the normal along (x, y, z) = (0.00, 0.35, 0.94), where the film's relative permittivity is 7.2.", "In size, the largest longitudinal d is 8.9 pC/N, along (x, y, z) = (0.77, 0.00, 0.63). The largest voltage coefficient g of a plate with electrodes on its faces, which is d over the free crystal's permittivity, both along its normal, is 109 mV m/N, along (x, y, z) = (0.73, 0.00, 0.68). The largest shear coefficient of any cut is 13.9 pC/N in size, with the field along c, and the shear in the plane normal to the field. The hydrostatic coefficient, which is the polarisation that an equal pressure on all sides gives, is 7.9 pC/N in size. For a field along the polar axis, in whichever sense gives the larger result, the least of the three principal strain coefficients is −4.8 pC/N.", "The remaining notes are on the crystal's structure and ground state.", "At its size, the gap in r²SCAN+rVV10 is typically 20 to 40% too narrow, by our tests, and can be under half the real one."]}, "run_times": {"this_property": ["r²SCAN+rVV10 finite-difference Γ-point phonons with their ground state (10 atoms, 72 k-points): 89 s on 16 vCPUs (AMD EPYC).", "r²SCAN DFPT permittivity and Born charges with their ground state (10 atoms, 72 k-points, further k-points of its own for the field's response): 48 s on 16 vCPUs (AMD EPYC).", "r²SCAN+rVV10 single point with Berry-phase polarisation (10 atoms, 5×5×5 k-mesh): 31 s on 4 vCPUs (AMD EPYC).", "r²SCAN+rVV10 single point with Berry-phase polarisation, 6 runs (10 atoms, 5×5×5 k-mesh): 9 to 14 s each on 16 vCPUs (AMD EPYC), summing to 72 s.", "Together these used 58 vCPU-minutes."]}}